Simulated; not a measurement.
{"formula": "TeO2", "space_group": "Pbca", "property": "point defect", "of": {"defect": "Sn on Te's site"}, "method": {"name": "HSE06 supercell at one k-point, with the atoms held where r²SCAN+rVV10 left them after a search in PBEsol, and corrected for its size", "program": "VASP 6.6.1, with our DFT code for the band gap and the permittivities, and pydefect 0.10.1 for the correction", "known_error": "This sort of defect wasn't checked systematically, but donors' levels deeper than 0.1 eV were 0.3 eV from measured ones on average, and anion vacancies' 0.5 eV."}, "notes": ["Charges from 0 to −2 were calculated, in a supercell of 96 atoms whose images lie 11.2 Å apart. There, at one mean-value k-point, away from Γ, VASP relaxed seven defect structures with PBEsol, and then, with r²SCAN+rVV10, the best at each charge that the defect held. A relaxation stops, often at its first step in the second functional, once it is predicted to gain under 4 meV more in the first or 8 meV in the second, and that gain is counted. One that runs out of steps may have up to 50 meV left. The size correction (after Kumagai and Oba) uses a static permittivity of 8 to 23 by axis.", "Only the nearest neighbours are listed, so longer bonds may be left out.", "The remaining notes are on the crystal's structure and ground state.", "A real form can lie above another if it is made at high pressure or temperature. DFT can also misrank two forms, as r²SCAN puts rutile above anatase, and hcp Co above bcc.", "The gap in r²SCAN+rVV10 is typically 20 to 30% too narrow, by our tests."], "caution": "Some of these results are doubtful; see the notes after them.", "structure": {"cell": {"a": 5.359, "b": 5.61, "c": 12.159}, "sites": [["Te", "8c", 0.0205, 0.123, 0.1177], ["O", "8c", 0.139, 0.1697, 0.9715], ["O", "8c", 0.2137, 0.0808, 0.6666]], "relaxed_in": "r²SCAN+rVV10", "starting_structure": "a measured one from the Crystallography Open Database"}, "values": {"host_band_gap_eV": 3.29, "stable_charges": [0, -2], "further_charges_may_be_stable": true, "transition_levels": [{"charges": "0/-2", "above_valence_band_eV": 2.45, "below_conduction_band_eV": 0.84}]}, "ground_state": {"method": "r²SCAN+rVV10", "program": "our DFT code", "energy_above_hull_meV_per_atom": 7, "magnetic_order": "none"}, "notes_on_the_results": {"notes": ["VASP then ran HSE06 on three of the defect's structures and on the perfect cell, with the atoms held. Those are the states that were stable in r²SCAN or might become so, and the hybrid hasn't tested any other charge. The valence-band top is the perfect cell's highest level, moved by r²SCAN's step from its k-point to the true top, and the gap of 3.3 eV is HSE06's by our DFT code. These values leave out spin–orbit coupling, which narrows the ground state's gap by 0.07 eV.", "As the Fermi level rises through the gap, the defect's charge goes from 0 to −2. (0/−2) lies 2.45 eV above the valence-band top and 0.84 eV below the conduction-band bottom. It takes more than one electron at once, but there the charge −1 lies 0.01 eV higher, so near that a negative U isn't shown. No positive state was found to be stable in the gap.", "Counting from the valence-band top, the study from r²SCAN+rVV10's energies, in the same gap, has (0/−2) at 2.31 eV.", "At a charge of −2, it has 4 O at 2.17 to 2.38 Å, where Te had 4 O at 1.91 to 2.15 Å. At a charge of 0, it has 5 O at 2.01 to 2.16 Å, where Te had 4 O at 1.91 to 2.15 Å, and lies 0.4 Å off the site.", "No run was made at a positive charge, since the search stops where PBEsol shows no level of the defect's own for more holes, so such a state isn't ruled out.", "HSE06 often makes so wide a gap too narrow, by a few tenths of an eV or, in the widest, by over 2 eV, so levels may lie further from one edge or both than is given, and one just inside the true gap may be missed.", "The remaining notes are on the crystal's structure and ground state.", "The crystal lies 7 meV per atom above another structure of this formula, a measured one (COD 1530871) in space group P4_32_12, whose strongest bonds, judged by their lengths, form a three-dimensional network."]}, "run_times": {"this_property": ["Our DFT code, r²SCAN single point, 2 runs (24 atoms): 9 s (24 k-points) and 24 s (100 k-points) on 4 vCPUs (AMD EPYC).", "Our DFT code, r²SCAN single point with band energies (24 atoms, 24 k-points, bands at 70 k-points): 13 s on 16 vCPUs (AMD EPYC).", "Our DFT code, r²SCAN single point with band energies, 2 runs (24 atoms): 12 s (24 k-points, bands at 12 k-points) and 24 s (64 k-points, bands at 4 k-points) on 4 vCPUs (AMD EPYC).", "Our DFT code, HSE06 single point with band energies (24 atoms, 24 k-points, bands at 1 k-point): 91 s on 16 vCPUs (AMD EPYC).", "Our DFT code, r²SCAN DFPT Γ-point phonons, permittivity and Born charges with their ground state (24 atoms, 48 k-points, further k-points of its own for the field's response): 84 s on 16 vCPUs (AMD EPYC).", "pydefect, finite-size charge corrections, 8 runs: 3 s each on 4 vCPUs (AMD EPYC), summing to 24 s.", "Its runs, timed or not, include those on the perfect crystal, and the semilocal search for the defect's structures."]}}